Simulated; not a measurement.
{"formula": "NiRhAsO6", "space_group": "P-31c", "property": "magnetic ground state among collinear orders", "method": {"name": "r²SCAN+U (U = 2.4 eV on Ni)", "program": "dft", "known_error": "On oxides and halides with a U in our tests, it told rightly whether a magnet has a net moment or is an antiferromagnet in 158 of 184, missed measured ordered moments by 0.3 μB on average, and gave an order to 10 of 11 that really have none. Its competing phases and elements may have used one too. Put on one zero, their energies agreed within 0.13 meV per atom in nine of ten, but about one magnetic run in fifty ended in another state."}, "notes": ["The moments are spins alone, and a site's is that within a sphere whose radius is about 0.4 of its atom's shortest bond. That holds only a third to three quarters of a 4d or 5d ion's spin.", "The polarisation is averaged over about 0.1 eV."], "caution": "Some of these results are doubtful; see the notes after them.", "values": {"magnetic_order": "ferrimagnetic", "kind_of_order_is_decided_in_this_method": true, "net_moment_μB_per_formula_unit": 0.0, "site_moments_μB": {"Ni": 1.69, "Rh": -0.7, "O": -0.14}, "spin_polarisation_at_fermi_level_percent": 100, "whole_band_gap_of_the_insulating_spin_eV": 2.71, "list_of_orders": [{"order": "the ground state's order (spins opposed in all of the Ni–Rh pairs at 3.58 Å, none of the Ni–Ni pairs at 4.31 Å and none of the Rh–Rh pairs at 5.17 Å)", "energy_meV_per_magnetic_atom": -21}, {"order": "spins opposed in half of the Ni–Rh pairs at 3.58 Å, all of the Ni–Ni pairs at 4.31 Å and all of the Rh–Rh pairs at 5.17 Å", "energy_meV_per_magnetic_atom": -11.8}, {"order": "spins opposed in half of the Ni–Rh pairs at 3.58 Å, none of the Ni–Ni pairs at 4.31 Å and all of the Rh–Rh pairs at 5.17 Å", "energy_meV_per_magnetic_atom": -11.1}, {"order": "parallel spins", "energy_meV_per_magnetic_atom": 0}]}, "structure": {"cell": {"a": 4.929, "c": 8.638}, "sites": [["Ni", "2b", 0, 0, 0], ["Rh", "2c", "1/3", "2/3", 0.25], ["As", "2d", "2/3", "1/3", 0.25], ["O", "12i", 0.0174, 0.3616, 0.6329]], "relaxed_in": "r²SCAN+U (U = 2.4 eV on Ni)", "starting_structure": "a calculated one from the Alexandria database"}, "ground_state": {"method": "r²SCAN+U", "program": "dft", "energy_above_hull_meV_per_atom": 86}, "notes_on_the_results": {"notes": ["By their coarse meshes of k-points, the list's energies can be several meV off.", "Spins are opposed in all of the Ni–Rh pairs at 3.57 Å and in none of the Ni–Ni pairs at 4.32 Å.", "This is the lowest state found from ten collinear starts. The list's distances and energies, per Ni or Rh atom, are from rougher runs with fewer k-points, on the structure relaxed from parallel spins. With the two compared states relaxed and with the full k-points, this state lies 23 meV per Ni or Rh atom below parallel spins. The list leaves out further states, from −10.1 up.", "The Ni and Rh ions lie on a symmetry axis and, by a rough count from the net moment, may have their d level partly filled, and no run started from a Jahn–Teller distortion that alternates from ion to ion. So r²SCAN+U could have missed a gap that needs such a distortion, or an order of the orbitals or charges.", "The electrons with a U may settle in several states, and this is the lowest that a search found in this cell.", "It is a half-metal, with its gap in the spin of the negative moments.", "The crystal comes out as a metal with its U, which suits insulators: a U favours moments, and an order of charges or orbitals that would open a gap can be missed.", "The ground state leaves out spin–orbit coupling, which is strong on Rh, and can change or remove the moments, and with them the order and any gap."]}}